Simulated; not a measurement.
{"formula": "PdS2Cl6", "space_group": "P-1", "property": "refractive index and optical absorption", "method": {"name": "r²SCAN+rVV10 by independent particles, moved to HSE06's gap, without excitons, local fields, phonons or spin–orbit coupling", "program": "dft", "known_error": "In our tests on three crystals of molecules or rare-gas atoms the refractive index was 6 to 9% too high, partly because their relaxed cells are denser than the measured ones."}, "notes": ["If this gap lies between the filled and the empty d levels of Pd, excitations within that shell can absorb light far below it.", "The onsets rest on HSE06's gap, which is too narrow in such crystals, and leave out excitons, which lower a real edge and so take back much of that error, or reverse it. In our two tests, that gap lay 0.3 and 0.4 eV above the measured edge of absorption.", "Coordinates of k are in the reciprocal axes of the conventional cell."], "caution": "The crystal's structure or ground state is in some doubt; see the notes after the results.", "structure": {"cell": {"a": 4.2, "b": 6.851, "c": 8.141, "alpha": 104.19, "beta": 98.56, "gamma": 92.92}, "sites": [["Pd", "1a", 0, 0, 0], ["S", "2i", 0.3184, 0.2354, 0.2194], ["Cl", "2i", 0.0907, 0.4904, 0.2154], ["Cl", "2i", 0.2529, 0.1934, 0.45], ["Cl", "2i", 0.3058, 0.1473, 0.8395]], "relaxed_in": "r²SCAN+rVV10", "starting_structure": "a measured one from the Crystallography Open Database"}, "values": {"refractive_index_at_long_wavelengths": 2.12, "electronic_permittivity": 4.5, "refractive_index_at_589_nm": 2.24, "refractive_index_at_589_nm_by_polarisation": {"at 11° from a": 1.99, "at 13° from b": 2.35, "at 26° from c": 2.37}, "birefringence_at_long_wavelengths": 0.329, "birefringence_at_589_nm": 0.38, "abbe_number": 11, "onset_of_direct_absorption_at_1_per_μm_eV": 3.17, "onset_above_band_gap_eV": 0.34, "onset_of_direct_absorption_at_10_per_μm_eV": 3.4, "direct_absorption_at_589_nm_per_μm": 0, "efficiency_of_an_ideal_solar_cell_0.5_μm_thick_by_direct_absorption_percent": 4.1}, "ground_state": {"method": "r²SCAN+rVV10", "program": "dft", "energy_above_hull_meV_per_atom": 4, "magnetic_order": "none"}, "notes_on_the_results": {"notes": ["Every transition is moved up by 1.16 eV, which makes the least direct gap 2.85 eV, as in HSE06. The band gap in HSE06 is 2.83 eV, and without phonons nothing is absorbed between the two.", "The transition across r²SCAN+rVV10's least direct gap, at a point near k = (−0.02, 0.11, 0.01), is weak: its Kane energy 2|p|²/m is 0.01 eV, as a mean over polarisations. The first transition at that point whose mean Kane energy is 1 eV or more lies 2.52 eV higher.", "Direct absorption that is under 1 per μm, but can still matter in a thick piece, begins at the least direct gap of 2.85 eV.", "Some polarisation reaches 1 per μm at 2.88 eV, and at 3.46 eV all of them do, a spread of 0.58 eV. The first polarisation lies at 39° from b and the last at 33° from a, 67° apart.", "Up to 10 eV, the mean ε₂, smoothed by 0.1 eV, has peaks of 4.3 at 3.8 eV and 5.7 at 5.4 eV.", "Sunlight (AM1.5G) offers 2.9 mA/cm² above the band gap of 2.83 eV, of which a film 500 nm thick on a mirror, with no reflection at its front, absorbs 1.8. With only the radiative loss of a perfect absorber with that gap, a film's efficiency would be 4.1%.", "The remaining notes are on the crystal's structure and ground state.", "In our tests on crystals of molecules, so narrow a gap in r²SCAN+rVV10 was typically 25 to 40% narrower than HSE06's."]}, "run_times": {"this_property": ["HSE06 single point with band energies (9 atoms, 54 k-points, bands at 10 k-points): 16 s on 16 vCPUs (AMD EPYC).", "r²SCAN+rVV10 single point with independent-particle optics (9 atoms, 72 k-points, 83 bands, k·p interpolation between the k-points): 49 s on 4 vCPUs (AMD EPYC).", "r²SCAN+rVV10 single point with independent-particle optics (9 atoms, 72 k-points, 1 k-point for the optics, 22 empty bands): 26 s on 4 vCPUs (AMD EPYC).", "Together these used 9.3 vCPU-minutes."]}}